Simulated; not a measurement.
{"layers_of": "CH3CH(CH2)CH3", "formula": "C4H9", "series": "Only the coverage changes.", "abbreviations": {"CH3CH(CH2)CH3": "isobutyl, C4H9"}, "face": "NiAl(100)", "about": "Part of a network of reactions for the thermal atomic layer deposition of NiAl on itself. The slab was cut from the crystal at rev-vdW-DF2's lattice (a = 2.881 Å), and is 8.6 Å thick, with its lowest 57% of atoms held and Al outermost. In rev-vdW-DF2 its surface energy is 26% above that of the lowest face that was tried, (110), at chemical potentials midway between those of the film's equilibria with its two neighbouring solids. In rev-vdW-DF2's tests of this slab with Cl, CO and an adatom, a finer k-mesh than the energies' moved an energy of adsorption by up to 0.02 eV (1.4%), a wider cell (where the site was the same) by 0.007 eV (0.4%), and more held layers by 0.03 eV (1.9%), where the percentages are of those energies' mean size.", "method": "Plane-wave PAW DFT in our DFT code. rev-vdW-DF2 made the structures and vibrations, from starts that learned potentials proposed, and r²SCAN+rVV10, optB88-vdW and RPBE are single points on those structures. optB88-vdW is close kin to rev-vdW-DF2, so their agreement shows little. RPBE has no dispersion, so it binds large fragments too weakly, to the slab and to each other. A star marks what is adsorbed. Energies are electronic, with no zero-point energy unless they say so. PET-MAD ran with D3 dispersion. The slab is Al48Ni36, with its lowest 48 atoms held, in a cell of 1.00 nm² by 27.5 Å, with a dipole correction. Its k-mesh is 2×2 shifted for structures and 3×3 shifted for energies, which are extrapolated from a Gaussian smearing of 0.2 eV. Each energy had a search for lower electronic states. rev-vdW-DF2's also tested for a magnet, and the other methods have spin only where it found one. Each layer is the lowest that was found with every copy whole and touching the slab, and with no atom of the slab over about 1.8 Å from its site. It has to repeat with the cell, so an order that doesn't fit is missed. Copies may not come within bonding distance, of about 1.25 single bonds, except by metal, Si or B atoms, or as bare P. Nothing here tests a layer against breaking up, or against a compound of the film.", "known_errors": ["Against 9 binding energies of H, O and small molecules on Ru, Rh and Ir, derived from measurements, the mean absolute error was 0.33 eV (29% of the mean size) in rev-vdW-DF2, 0.49 (43%) in r²SCAN+rVV10, 0.33 (29%) in optB88-vdW and 0.29 (25%) in RPBE. In rev-vdW-DF2, all of them were too strong. RPBE's error is mostly that of NH₃ and two alkanes, which it binds too weakly or not at all. In rev-vdW-DF2, 7 differences between them of over 0.2 eV (0.61 on average) were 25% off, and 100% had the right sign. So rev-vdW-DF2 missed our pass mark (0.2 eV and 25%, with differences under 50% off and 85% right in sign). Trends between faces are barely tested. No measured case had a halogen, a precursor or a large ligand, or was on Mo or a compound.", "Against the 7 densest layers seen in vacuum on Ru and Rh, the mean absolute error was 0.10 of a layer (17% of the mean size) in rev-vdW-DF2, 0.14 (23%) in r²SCAN+rVV10, 0.10 (17%) in optB88-vdW and 0.08 (14%) in RPBE. Ours end where one more molecule binds by under 30 kT, partly at assumed temperatures, and Cl's and Br's were 56% and 31% too dense in rev-vdW-DF2, though slow sticking may limit the measured ones. Against 2 measured falls of binding with coverage on Ru, the mean absolute error was 0.18 eV (41% of the mean size) in rev-vdW-DF2, 0.15 (34%) in r²SCAN+rVV10, 0.18 (40%) in optB88-vdW and 0.07 (16%) in RPBE. So rev-vdW-DF2 met our pass mark (20% in the layers, and 0.2 eV and 50% in the falls). No measured case was of a large ligand, or on Mo or a compound.", "For 42 random fragments and faces, a search twice as long from another seed differed by 0.010 eV a copy on average over 216 counts (4% of their mean change with coverage), and 0.24 at worst, where no atom of the slab had moved by over 0.8 Å. Where one had, it was 0.037 eV a copy on average over 69 counts (11% of their mean change with coverage), and 0.23 at worst.", "In 54 random cases with no spin in the narrower cells, VASP's r²SCAN+rVV10 gave the changes in a copy's mean energy with coverage within 0.011 eV of this program's on average (2.4% of their mean size), and 0.05 eV at worst."], "search": "At each count the learned potential PET-MAD began 48 to 112 relaxations, of ordered and random arrangements and of changes to the lowest. Another learned potential also ranked the lowest, with short anneals. DFT relaxed up to 5 of each count, and a lower one may exist.", "reaction": "4 CH4(g) → CH3CH(CH2)CH3* + 3.5 H2(g)", "how_to_read": "A further copy's energy is the mean for those added since the row before. Structures have z from the clean slab's highest atom, and leave out H. Distances between copies leave out H.", "clean_face_in_rev-vdW-DF2": {"sides_Å": [[10.39, 0.0], [-3.99, 9.59]], "repeats_of_its_smallest_cell": 12, "work_function_eV": 4.22, "highest_atoms_Å": "Ni 2.40 8.79 -1.36; Ni 4.79 7.19 -1.37; Ni 7.19 5.59 -1.36; Ni -1.60 7.99 -1.37; Ni 0.80 6.39 -1.37; Ni 3.20 4.79 -1.37; Ni 5.59 3.20 -1.37; Ni 7.99 1.60 -1.36; Ni -0.80 4.00 -1.36; Ni 1.60 2.40 -1.36; Ni 3.99 0.80 -1.37; Ni 0.00 0.00 -1.37; Al 2.80 6.79 0.00; Al 5.19 5.19 0.00; Al 7.59 3.59 0.00; Al -1.20 5.99 0.00; Al 1.20 4.40 0.00; Al 3.60 2.80 0.00; Al 5.99 1.20 0.00; Al 4.39 9.19 0.00; Al -0.40 2.00 0.00; Al 2.00 0.40 0.00; Al 0.40 8.39 0.00; Al 6.79 7.59 0.00"}, "layers": [{"copies": 1, "per_nm²": 1.0, "each_further_copy_eV": {"rev-vdW-DF2": 1.48, "r²SCAN+rVV10": 1.72, "optB88-vdW": 1.4, "RPBE": 2.66, "range": "1.26 eV, 69% of their mean size (0.32 eV without RPBE)", "signs": "agree"}, "in_rev-vdW-DF2": {"copies_by_their_bonds": {"C to 1 Al": 1}, "bonds_to_the_slab_Å": {"C–Al": "2.02"}, "mean_bader_charge_e": -0.81, "work_function_eV": 3.95, "largest_move_of_a_slab_atom_Å": 0.22, "structure_Å": "C 4.30 9.30 2.23; C 3.08 10.05 2.79; C 2.11 9.14 3.54; C 3.47 11.28 3.62"}}, {"copies": 2, "per_nm²": 2.0, "each_further_copy_eV": {"rev-vdW-DF2": 1.49, "r²SCAN+rVV10": 1.76, "optB88-vdW": 1.37, "RPBE": 2.75, "range": "1.38 eV, 75% of their mean size (0.39 eV without RPBE)", "signs": "agree"}, "mean_of_all_copies_eV": {"rev-vdW-DF2": 1.49, "r²SCAN+rVV10": 1.74, "optB88-vdW": 1.38, "RPBE": 2.7}, "in_rev-vdW-DF2": {"copies_by_their_bonds": {"C to 1 Al": 2}, "bonds_to_the_slab_Å": {"C–Al": "2.02"}, "to_the_nearest_other_copy_Å": "4.05", "mean_bader_charge_e": -0.79, "work_function_eV": 3.89, "largest_move_of_a_slab_atom_Å": 0.22, "structure_Å": "C -1.18 6.11 2.23; C -0.21 7.14 2.83; C -0.90 8.13 3.76; C 1.00 6.49 3.49; C 4.23 9.01 2.22; C 5.53 8.89 3.03; C 6.07 10.27 3.42; C 5.34 8.01 4.27"}}, {"copies": 3, "per_nm²": 3.0, "each_further_copy_eV": {"rev-vdW-DF2": 1.44, "r²SCAN+rVV10": 1.7, "optB88-vdW": 1.3, "RPBE": 2.79, "range": "1.49 eV, 82% of their mean size (0.40 eV without RPBE)", "signs": "agree"}, "mean_of_all_copies_eV": {"rev-vdW-DF2": 1.47, "r²SCAN+rVV10": 1.73, "optB88-vdW": 1.35, "RPBE": 2.73}, "in_rev-vdW-DF2": {"copies_by_their_bonds": {"C to 1 Al": 3}, "bonds_to_the_slab_Å": {"C–Al": "2.02 to 2.03"}, "to_the_nearest_other_copy_Å": "4.05 to 4.06", "mean_bader_charge_e": -0.78, "work_function_eV": 3.82, "largest_move_of_a_slab_atom_Å": 0.21, "structure_Å": "C -1.23 6.15 2.20; C -0.26 7.18 2.81; C -0.94 8.15 3.77; C 0.97 6.52 3.44; C 4.25 8.96 2.20; C 5.53 8.94 3.05; C 5.98 10.36 3.41; C 5.37 8.09 4.31; C 3.41 2.86 2.22; C 4.55 3.47 3.06; C 5.66 2.46 3.32; C 4.05 4.06 4.38"}}, {"copies": 4, "per_nm²": 4.0, "each_further_copy_eV": {"rev-vdW-DF2": 1.63, "r²SCAN+rVV10": 1.83, "optB88-vdW": 1.42, "RPBE": 3.47, "range": "2.05 eV, 98% of their mean size (0.41 eV without RPBE)", "signs": "agree"}, "mean_of_all_copies_eV": {"rev-vdW-DF2": 1.51, "r²SCAN+rVV10": 1.75, "optB88-vdW": 1.37, "RPBE": 2.92}, "in_rev-vdW-DF2": {"copies_by_their_bonds": {"C to 1 Al": 4}, "bonds_to_the_slab_Å": {"C–Al": "2.02"}, "to_the_nearest_other_copy_Å": "3.61", "mean_bader_charge_e": -0.76, "work_function_eV": 3.91, "largest_move_of_a_slab_atom_Å": 0.19, "structure_Å": "C 4.59 9.35 2.18; C 3.36 9.57 3.08; C 2.60 8.27 3.35; C 3.77 10.21 4.41; C 1.80 0.24 2.18; C 3.02 0.02 3.08; C 3.79 1.31 3.35; C 2.62 -0.63 4.41; C 5.01 5.32 2.20; C 6.25 5.34 3.11; C 5.95 6.01 4.46; C 6.76 3.92 3.35; C 1.38 4.27 2.20; C 0.14 4.25 3.11; C -0.37 5.66 3.35; C 0.44 3.58 4.46"}}, {"copies": 5, "per_nm²": 5.0, "each_further_copy_eV": {"rev-vdW-DF2": 3.29, "r²SCAN+rVV10": 3.47, "optB88-vdW": 3.13, "RPBE": 5.71, "range": "2.58 eV, 66% of their mean size (0.34 eV without RPBE)", "signs": "agree"}, "mean_of_all_copies_eV": {"rev-vdW-DF2": 1.87, "r²SCAN+rVV10": 2.1, "optB88-vdW": 1.72, "RPBE": 3.48}, "in_rev-vdW-DF2": {"copies_by_their_bonds": {"C to 1 Al": 5}, "bonds_to_the_slab_Å": {"C–Al": "2.02 to 2.04"}, "to_the_nearest_other_copy_Å": "3.24 to 3.44", "mean_bader_charge_e": -0.74, "work_function_eV": 3.92, "largest_move_of_a_slab_atom_Å": 0.28, "structure_Å": "C 6.91 7.31 2.15; C 5.87 6.52 2.94; C 6.38 6.19 4.35; C 4.52 7.19 3.09; C 4.07 2.34 2.09; C 4.73 3.18 3.21; C 6.25 3.11 3.09; C 4.34 2.70 4.62; C -0.21 8.30 2.16; C 0.32 8.95 3.46; C -0.31 8.37 4.74; C 1.83 8.93 3.60; C -0.93 1.98 2.14; C -0.58 0.94 3.21; C -1.36 1.15 4.52; C 0.91 0.93 3.55; C 1.55 4.36 2.27; C 0.95 5.23 3.39; C 1.63 4.96 4.74; C -0.56 5.08 3.58"}}, {"copies": 6, "per_nm²": 6.0, "each_further_copy_eV": {"rev-vdW-DF2": 5.2, "r²SCAN+rVV10": 5.3, "optB88-vdW": 5.14, "RPBE": 7.87, "range": "2.73 eV, 46% of their mean size (0.16 eV without RPBE)", "signs": "agree"}, "mean_of_all_copies_eV": {"rev-vdW-DF2": 2.42, "r²SCAN+rVV10": 2.63, "optB88-vdW": 2.29, "RPBE": 4.21}, "in_rev-vdW-DF2": {"copies_by_their_bonds": {"C to 1 Al": 5, "C to 1 Al; H to 1 Al": 1}, "bonds_to_the_slab_Å": {"C–Al": "2.02 to 2.10", "H–Al": "1.99"}, "to_the_nearest_other_copy_Å": "2.99 to 3.10", "mean_bader_charge_e": -0.74, "work_function_eV": 3.65, "largest_move_of_a_slab_atom_Å": 0.31, "structure_Å": "C 4.35 8.99 2.11; C 5.37 8.56 3.18; C 4.77 8.18 4.55; C 6.32 7.50 2.65; C 7.22 3.68 2.33; C 8.13 3.78 3.57; C 8.77 2.46 3.96; C 7.48 4.38 4.83; C -0.96 6.39 2.07; C 0.24 5.74 2.76; C 0.26 5.76 4.31; C 0.43 4.30 2.26; C 5.38 0.41 2.18; C 5.85 0.39 3.67; C 5.40 1.52 4.59; C 5.47 -0.93 4.32; C 1.58 0.76 2.26; C 2.15 0.52 3.69; C 1.98 -0.81 4.42; C 1.66 1.57 4.71; C 3.79 3.24 2.29; C 3.29 4.36 3.22; C 3.43 5.70 2.56; C 3.94 4.44 4.61"}}, {"copies": 7, "per_nm²": 7.0, "each_further_copy_eV": {"rev-vdW-DF2": 7.03, "r²SCAN+rVV10": 7.03, "optB88-vdW": 7.06, "RPBE": 10.21, "range": "3.18 eV, 41% of their mean size (0.03 eV without RPBE)", "signs": "agree"}, "mean_of_all_copies_eV": {"rev-vdW-DF2": 3.08, "r²SCAN+rVV10": 3.26, "optB88-vdW": 2.97, "RPBE": 5.06}, "in_rev-vdW-DF2": {"copies_by_their_bonds": {"C to 1 Al": 4, "C to 1 Al; H to 1 Al": 2, "C to 1 Al (×2); H to 1 Al": 1}, "bonds_to_the_slab_Å": {"C–Al": "1.99 to 2.39", "H–Al": "1.93 to 2.02"}, "to_the_nearest_other_copy_Å": "2.93 to 3.06", "mean_bader_charge_e": -0.74, "work_function_eV": 3.58, "largest_move_of_a_slab_atom_Å": 0.42, "structure_Å": "C 5.39 1.28 2.41; C 6.04 0.99 3.82; C 5.90 2.14 4.83; C 5.59 -0.22 4.65; C 1.74 0.84 2.13; C 2.31 0.73 3.59; C 1.42 0.10 4.68; C 2.69 2.09 4.15; C 4.16 9.32 1.99; C 5.17 8.86 3.03; C 4.68 8.65 4.47; C 6.01 7.74 2.49; C 1.51 4.28 1.87; C 1.49 5.54 2.72; C 1.58 5.26 4.22; C 2.56 6.55 2.34; C 4.92 4.69 2.66; C 5.07 5.43 4.03; C 4.38 4.86 5.33; C 6.49 5.62 4.53; C -1.66 6.33 1.84; C -1.21 7.50 2.69; C -1.00 7.14 4.17; C 0.01 8.16 2.08; C 7.83 3.56 2.41; C 9.04 3.53 3.37; C 9.64 2.18 3.24; C 8.89 3.73 4.90"}}, {"copies": 8, "per_nm²": 8.0, "each_further_copy_eV": {"rev-vdW-DF2": 12.02, "r²SCAN+rVV10": 12.38, "optB88-vdW": 12.19, "RPBE": 15.46, "range": "3.44 eV, 26% of their mean size (0.36 eV without RPBE)", "signs": "agree"}, "mean_of_all_copies_eV": {"rev-vdW-DF2": 4.2, "r²SCAN+rVV10": 4.4, "optB88-vdW": 4.12, "RPBE": 6.36}, "in_rev-vdW-DF2": {"copies_by_their_bonds": {"C to 1 Al": 6, "C to 1 Al (×2); H to 1 Al": 2}, "bonds_to_the_slab_Å": {"C–Al": "1.98 to 2.38", "H–Al": "1.96 to 1.97"}, "to_the_nearest_other_copy_Å": "2.75 to 2.87", "mean_bader_charge_e": -0.73, "work_function_eV": 3.68, "largest_move_of_a_slab_atom_Å": 0.41, "structure_Å": "C 1.79 4.50 2.16; C 0.73 4.59 3.31; C 0.96 4.86 4.83; C -0.43 5.44 2.82; C 2.65 7.48 1.79; C 1.48 7.51 2.73; C 1.46 7.97 4.22; C 0.38 8.26 2.05; C 4.98 9.29 2.16; C 3.92 9.38 3.31; C 4.15 9.66 4.83; C 2.77 10.23 2.82; C 9.84 2.68 1.79; C 8.67 2.72 2.74; C 8.66 3.17 4.23; C 7.57 3.46 2.06; C 5.20 5.56 2.26; C 4.61 5.03 3.61; C 5.58 4.48 4.66; C 3.68 5.97 4.36; C 7.73 7.18 2.39; C 7.40 6.72 3.88; C 8.37 6.45 5.11; C 6.28 7.46 4.57; C 2.01 0.77 2.25; C 1.43 0.24 3.60; C 2.39 -0.33 4.65; C 0.49 1.17 4.35; C 4.54 2.40 2.38; C 4.21 1.93 3.87; C 5.19 1.67 5.10; C 3.08 2.65 4.57"}}], "denser_layers": "The search stopped once further copies bound over 3.5 eV more weakly than a lone one on PET-MAD. Beyond 5 in the cell further copies bind over 3.5 eV more weakly than a lone one in rev-vdW-DF2, so those rows are forced packings. A real layer may saturate well before that.", "whether_the_methods_agree_on_further_copies": {"margin_eV": 0.05, "on_each_member's_sign": {"agree": 8, "disagree": 0}, "on_each_pair's_order": {"agree": 24, "disagree": 1, "too_close_to_tell": 3}}, "run_times": ["a search for a fragment's layers with the learned potential PET-MAD (188 atoms): 6,707 s on 16 vCPUs (AMD EPYC).", "anneals by molecular dynamics, and relaxations with a learned potential, and not DFT, 8 runs (97 to 188 atoms): 97 to 148 s each on one shared H100.", "relaxations with a learned potential, and not DFT, 8 runs (97 to 188 atoms): 1 to 3 s each on one shared H100.", "rev-vdW-DF2 relaxation of a slab in our DFT code, 35 runs (84 to 188 atoms): 53 to 610 s each on 16 vCPUs (AMD EPYC, Intel Xeon).", "rev-vdW-DF2 single point on a slab in our DFT code, with a search for lower electronic states, 10 runs (84 to 188 atoms): 37 to 657 s each on 16 vCPUs (AMD EPYC, Intel Xeon).", "r²SCAN+rVV10 single point on a slab in our DFT code, with a search for lower electronic states, 9 runs (84 to 188 atoms): 130 to 389 s each on 16 vCPUs (AMD EPYC, Intel Xeon).", "optB88-vdW single point on a slab in our DFT code, with a search for lower electronic states, 9 runs (84 to 188 atoms): 55 to 225 s each on 16 vCPUs (AMD EPYC, Intel Xeon).", "RPBE single point on a slab in our DFT code, with a search for lower electronic states, 9 runs (84 to 188 atoms): 30 to 121 s each on 16 vCPUs (AMD EPYC, Intel Xeon)."]}